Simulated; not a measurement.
{"formula": "Rb2NaVBr6", "space_group": "Fm-3m", "property": "effective masses", "method": {"name": "r²SCAN+U+rVV10 without spin–orbit coupling or phonons, as the bare bands' conductivity masses, averaged over each edge's carriers at 300 K", "program": "The DFT code and BoltzTraP2 26.3.1"}, "notes": ["The distance to the next band is the least at one k-point, among the states within 0.1 eV of the edge.", "The masses are averaged over magnetic domains.", "A density-of-states mass is that of one band with both spins which would hold as many carriers.", "The moments are held in their order, which a real crystal may have lost at 300 K. Another order, even of nearly the same energy, can halve or double a heavy mass.", "These masses can depend strongly on the U, and with the same U two codes differed by a quarter in one of our tests. Real carriers in such a crystal may hop as small polarons, which are left out.", "The remaining notes are on the crystal's structure and ground state.", "In our tests on five chlorides and bromides, the gap in r²SCAN with a U was up to 1.5 eV too narrow.", "r²SCAN+U+rVV10 can choose the wrong magnetic order, or give one to a crystal that really has none."], "caution": "Some of these results are doubtful; see the notes after them.", "structure": {"cell": {"a": 10.711}, "sites": [["Rb", "8c", 0.25, 0.25, 0.25], ["Na", "4a", 0, 0, 0], ["V", "4b", 0.5, 0.5, 0.5], ["Br", "24e", 0.2629, 0, 0]], "relaxed_in": "r²SCAN+U+rVV10 (U = 1 eV on V)", "starting_structure": "a calculated one from the Alexandria database"}, "values": {"electron_mass_mₑ": 5.4, "electron_density_of_states_mass_mₑ": 2.6, "effective_density_of_conduction_states_at_300_K_per_cm3": 1e+20, "conduction_bottom_at": "Γ", "distance_to_the_next_conduction_band_of_its_spin_eV": 1.3, "distance_to_the_conduction_bottom_of_the_other_spin_eV": 1.22, "hole_mass_mₑ": 4.1, "hole_density_of_states_mass_mₑ": 4.7, "effective_density_of_valence_states_at_300_K_per_cm3": 2.5e+20, "valence_top_at": "X", "distance_to_the_next_valence_band_of_its_spin_eV": 0.06, "distance_to_the_valence_top_of_the_other_spin_eV": 0.18}, "ground_state": {"method": "r²SCAN+U+rVV10", "program": "dft", "energy_above_hull_meV_per_atom": 15, "magnetic_order": "ferromagnetic", "kind_of_order_is_decided_in_this_method": false}, "notes_on_the_results": {"notes": ["HSE06 puts the valence top at Γ, so the holes' masses may differ from these.", "The gap of these bands, 1.35 eV, is well under HSE06's, 2.58, but HSE06 can overstate the gaps of such compounds, so either may be the nearer.", "The remaining notes are on the crystal's structure and ground state.", "The magnetic order is undecided, since the lowest states are too close to rank with confidence. The spins lie 7.6 Å or more apart and hardly couple, so they would be paramagnetic at all but the lowest temperatures.", "The gap depends on the order: in r²SCAN+U+rVV10 and on the same k-points, another state, with opposed spins and no net moment, has a gap that is 0.15 eV wider."], "on_the_method": {"known_error": "We have no test on magnets or on bands as narrow as its electrons' and holes', whose masses depend strongly on the functional and the U, and whose real carriers often hop as small polarons."}}, "run_times": {"this_property": ["r²SCAN+U+rVV10 single point with band energies, 5 runs (10 atoms, 128 k-points, spin-polarised): from 13 s (bands at 31 k-points) to 42 s (bands at 196 k-points) on 16 vCPUs, summing to 1.8 min.", "BoltzTraP2, band interpolation and Boltzmann transport (10 atoms, 9 bands, 219 irreducible k-points): 5 s on 4 vCPUs (AMD EPYC).", "Together these used 29 vCPU-minutes."]}}